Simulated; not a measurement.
{"formula": "La6CoPtIn2", "space_group": "P-1", "property": "magnetic ground state among collinear orders", "method": {"name": "r²SCAN", "program": "dft", "known_error": "On metals of V to Ni other than oxides and halides in our tests, it told rightly whether a magnet has a net moment or is an antiferromagnet in 82 of 96, made strong magnets' net moments 14% too large on average, and gave moments to 13 of 22 that have no magnetic order. Its competing phases and elements may have used any of our builds. Put on one zero, their energies agreed within 0.13 meV per atom in nine of ten, but about one magnetic run in fifty ended in another state."}, "notes": ["The values leave out spin–orbit coupling.", "r²SCAN puts the magnetic metals Cr, Fe and Co too low in energy beside many of their compounds, so one that has been made can seem unstable, most of all where that element is among its competing phases."], "caution": "Some of these results are doubtful; see the notes after them.", "values": {"magnetic_order": "none", "kind_of_order_is_decided_in_this_method": true, "net_moment_μB_per_formula_unit": 0.0}, "structure": {"cell": {"a": 7.531, "b": 7.665, "c": 7.847, "alpha": 121.5, "beta": 116.82, "gamma": 90.16}, "sites": [["La", "2i", 0.1696, 0.6932, 0.9052], ["La", "2i", 0.2543, 0.1702, 0.5012], ["La", "2i", 0.297, 0.2495, 0.078], ["Co", "1a", 0, 0, 0], ["Pt", "1e", 0.5, 0.5, 0], ["In", "2i", 0.2602, 0.745, 0.5177]], "relaxed_in": "r²SCAN", "starting_structure": "a calculated one from the Alexandria database"}, "ground_state": {"method": "r²SCAN", "program": "dft", "energy_above_hull_meV_per_atom": 98}, "notes_on_the_results": {"notes": ["The crystal's relaxation moved far from the starting structure.", "No lower state came from starting with parallel or opposed spins."]}}